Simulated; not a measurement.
{"formula": "Ca6Ag2Au", "space_group": "Immm", "property": "Bader charges", "method": {"name": "r²SCAN, with Bader's analysis of the density", "program": "our DFT code", "known_error": "In our tests on over 100 crystals, our DFT code's and VASP's mean charges of an element differed by 0.01 e in the median, and by about 0.3 e at most, in perchlorates, where our DFT code's match a calculation with all the electrons."}, "notes": ["Sites are numbered by element in the order of the structure's list, and are given only where an element's atoms differ by 0.05 e or more.", "A Bader charge is not an oxidation state: in a salt it's usually smaller, and in an alloy it also counts how the atoms share the space.", "Our own script averages the atoms' charges, and gives any maximum of the density on a bond between two like atoms of a non-metal or metalloid to those atoms.", "Electrons between the atoms, as in an electride, count as an atom's unless the density has a maximum there.", "The values leave out spin–orbit coupling."], "values": {"mean_charges_e": {"Ca": 1.09, "Ag": -1.97, "Au": -2.57}, "charges_of_unlike_sites_e": {"Ca1": 0.87, "Ca2": 1.18, "Ca3": 1.21, "Au1": -2.7, "Au2": -2.44}, "mean_basin_volumes_Å3": {"Ca": 20.9, "Ag": 45.0, "Au": 57.0}}, "structure": {"cell": {"a": 9.904, "b": 10.258, "c": 10.716}, "sites": [["Ca", "8l", 0, 0.3109, 0.2483], ["Ca", "8m", 0.2058, 0, 0.1662], ["Ca", "8n", 0.2673, 0.3271, 0], ["Ag", "4g", 0, 0.1498, 0], ["Ag", "4i", 0, 0, 0.372], ["Au", "2b", 0, 0.5, 0.5], ["Au", "2d", 0.5, 0, 0.5]], "relaxed_in": "r²SCAN", "starting_structure": "a calculated one from the Alexandria database"}, "ground_state": {"method": "r²SCAN", "program": "our DFT code", "energy_above_hull_meV_per_atom": 74, "magnetic_order": "none"}, "run_times": {"this_property": ["Our DFT code, r²SCAN single point with Bader charges (18 atoms, 192 k-points, spin-polarised): 3.5 min on 16 vCPUs (Intel Xeon)."]}}